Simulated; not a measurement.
{"formula": "TiFeIrAl", "space_group": "F-43m", "property": "lattice thermal conductivity", "of": {"temperature_K": 600}, "method": {"name": "the phonons' Boltzmann equation with three-phonon, four-phonon and isotope scattering, and wave-like tunnelling between branches, on forces from r²SCAN", "program": "The DFT code, phono3py 4.13 and FourPhonon 1.3, with our own scripts for the force constants", "known_error": "In our test of r²SCAN near 300 K on 44 crystals that are bonded in three dimensions, it lay typically 13% above single crystals' measured values and 50% above polycrystals', and one in ten was off by a factor of 2."}, "notes": ["The conductivity is a mean over directions, for the perfect lattice as it is at 0 K, whether or not that survives to this temperature.", "The force constants were fitted to the forces in 84 randomly displaced supercells, with Born charges found by perturbation theory with r²SCAN.", "The strongest bonds set the cubic forces' share, which says little of a loosely held atom.", "The carriers' medians are weighted by the heat that each mode carries, and that of the free path needn't be the product of the other two. These medians follow whichever modes still carry the heat, so more scattering can raise them.", "Branches are counted from the lowest at each wavevector.", "The phonons' mesh has 3,375 wavevectors, and a listed mode's share of the heat is that of all its equivalent wavevectors together. The modes nearest Γ also stand for the longer waves that the mesh misses, so their shares, and those of the lowest frequencies, depend on the mesh.", "Tunnelling between branches is in the conductivity, and is left out of the shares of the heat and of the medians.", "The grains' walls are taken to scatter every phonon.", "The crystal is taken as perfectly ordered, and any mixing of its elements on one kind of site, as in a solid solution, would usually lower the conductivity, and greatly if their masses differ widely.", "Wavevectors q are in the reciprocal axes of the conventional cell.", "The values leave out spin–orbit coupling.", "The remaining notes are on the crystal's structure and ground state.", "In an intermetallic compound, boride, carbide or silicide of a transition metal, the gap in r²SCAN can be too wide as well as too narrow."], "structure": {"cell": {"a": 5.946}, "sites": [["Ti", "4a", 0, 0, 0], ["Fe", "4c", 0.25, 0.25, 0.25], ["Ir", "4d", 0.75, 0.75, 0.75], ["Al", "4b", 0.5, 0.5, 0.5]], "relaxed_in": "r²SCAN", "starting_structure": "a calculated one from the Open Quantum Materials Database"}, "values": {"conductivity_W_per_m_K": 13, "isotopically_pure_conductivity_W_per_m_K": 13, "conductivity_in_100_nm_grains_W_per_m_K": 8.4, "frequency_below_which_heat_is_carried_in_100_nm_grains_cm-1": {"50%": 113, "90%": 302}, "percent_of_heat_by_the_lowest_three_branches_in_100_nm_grains": 76, "lattice_thermal_diffusivity_mm2_per_s": 4.2, "isochoric_heat_capacity_MJ_per_m3_K": 3.05, "heat_carriers": {"median_free_path_nm": 36, "median_speed_km_per_s": 3.2, "median_lifetime_ps": 9.1, "percent_of_heat_capacity_that_carries_half_the_heat": 1.7}, "frequency_below_which_heat_is_carried_cm-1": {"50%": 95, "90%": 279}, "percent_of_heat_by_frequency_cm-1": {"0 to 50": 23, "50 to 100": 31, "100 to 150": 26, "150 to 200": 3, "200 to 250": 4, "250 to 300": 5, "300 to 350": 4, "over 350": 4}, "percent_of_heat_by_branch": {"1": 26, "2": 24, "3": 33, "4": 1, "5": 1, "6": 2, "7 to 12": 13}, "modes_that_carry_the_most_heat": [{"branch": 3, "at": "q = (1/15, 1/15, 1/15)", "equivalent_wavevectors": 8, "frequency_cm-1": 42, "speed_km_per_s": 6.3, "lifetime_ps": 60, "percent_of_heat": 6.4}, {"branch": 3, "at": "q = (1/5, 1/15, 1/15)", "equivalent_wavevectors": 24, "frequency_cm-1": 77, "speed_km_per_s": 5.6, "lifetime_ps": 21, "percent_of_heat": 3.9}, {"branch": 3, "at": "q = (2/15, 0, 0)", "equivalent_wavevectors": 6, "frequency_cm-1": 47, "speed_km_per_s": 6.1, "lifetime_ps": 49, "percent_of_heat": 3.4}, {"branch": 3, "at": "q = (2/15, 2/15, 0)", "equivalent_wavevectors": 12, "frequency_cm-1": 66, "speed_km_per_s": 5.9, "lifetime_ps": 26, "percent_of_heat": 2.9}, {"branch": 1, "at": "q = (1/5, 1/15, 1/15)", "equivalent_wavevectors": 24, "frequency_cm-1": 46, "speed_km_per_s": 3.5, "lifetime_ps": 31, "percent_of_heat": 2.2}, {"branch": 2, "at": "q = (1/5, 1/15, 1/15)", "equivalent_wavevectors": 24, "frequency_cm-1": 46, "speed_km_per_s": 3.7, "lifetime_ps": 26, "percent_of_heat": 2.1}, {"branch": 2, "at": "q = (1/15, 1/15, 1/15)", "equivalent_wavevectors": 8, "frequency_cm-1": 24, "speed_km_per_s": 3.6, "lifetime_ps": 49, "percent_of_heat": 1.7}, {"branch": 1, "at": "q = (1/15, 1/15, 1/15)", "equivalent_wavevectors": 8, "frequency_cm-1": 24, "speed_km_per_s": 3.6, "lifetime_ps": 49, "percent_of_heat": 1.7}], "heat_capacity_weighted_anharmonic_linewidth_percent_of_frequency": 0.62, "cubic_forces_at_classical_thermal_displacements_percent_of_harmonic": 13, "four_phonon_percent_of_heat_carrying_phonons_scattering": 5, "tunnelling_percent_of_conductivity": 1}, "ground_state": {"method": "r²SCAN", "program": "dft", "energy_above_hull_meV_per_atom": 0, "magnetic_order": "none"}, "notes_on_the_results": {"notes": ["The conductivity would be 6% higher without four-phonon scattering, and 3% lower in the relaxation-time approximation.", "Our own correction for the longest sound waves, which phono3py's mesh samples poorly, gives 9% of the conductivity.", "By the fitted force constants, the lowest optical mode at Γ is 240 cm⁻¹, with 43% of its kinetic energy on Fe, 38% on Ir and 13% on Ti; and the lowest mode of the waves that double the cell, at L, is 124 cm⁻¹, moving the atoms mostly across the wavevector, with 89% of its kinetic energy on Ir. A mode can be low because its atoms are heavy, so these shares needn't show which atom is held most loosely.", "A separate calculation of its harmonic spectrum, by frozen waves, found no imaginary mode at its own wavevectors."]}, "run_times": {"this_property": ["Drawing of randomly displaced supercells: 1 s on 4 vCPUs (Intel Xeon).", "r²SCAN single point, 84 runs: from 13 s (16 atoms, 3×3×3 k-mesh) to 38 s (32 atoms, 18 k-points) on 4 vCPUs (AMD EPYC), summing to 34 min.", "r²SCAN single point, 4 runs (32 atoms): from 19 s (32 k-points) to 23 s (36 k-points) on 16 vCPUs (AMD EPYC), summing to 84 s.", "r²SCAN DFPT permittivity and Born charges with their ground state (4 atoms, 9×9×9 k-mesh, 14×14×14 k-mesh for the density and further k-points of its own for the field's response): 38 s on 4 vCPUs (AMD EPYC).", "phono3py and FourPhonon, phonon Boltzmann transport with three-phonon scattering and randomly sampled four-phonon processes, after a fit of force constants to given forces (4 atoms, 3,375 three-phonon q-points): 1.8 min on 16 vCPUs (AMD EPYC).", "Together these used 3.2 vCPU-hours."]}}